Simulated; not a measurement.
{"formula": "Nb3V4Sn2", "space_group": "P-3m1", "property": "magnetocrystalline anisotropy and orbital moments", "method": {"name": "r²SCAN with spin–orbit coupling, in the projected form, by second variation, summed by tetrahedra", "program": "dft", "known_error": "On 20 ferromagnetic metals in our tests, given their measured structures and orders, it had the measured easy direction for 16 and the anisotropy constant within a factor of two for 10, but another order can reverse its sign. r²SCAN has no unique form for spins that can tilt. On 60 random magnets with small cells, in the DFT code but with smearing, older PAW data and coarser k-meshes, the spin–orbit part in its multicollinear form, which we trust less, differed from the projected form's by a median of 21%, and had the other sign for 6. In the projected form, second variation came within 10% of self-consistent runs for 56 of the 58 of those that had both."}, "notes": ["These values belong to the calculated collinear order, which may well not be the real one, and another order would have others.", "In the calculated order, spins are opposed in all of the V1–V1 pairs at 2.73 Å and in all of the V2–V2 pairs at 3.15 Å. An element's sites are numbered as they come in the structure. The real crystal's pattern can be another.", "The anisotropy is for 0 K, and includes the dipolar energy. We haven't tested the orbital moments against measurements.", "The remaining notes are on the crystal's structure and ground state.", "r²SCAN can give a metal moments that are too large, or that the real one lacks, and can choose the wrong order.", "r²SCAN's large moments on V made several metals' volumes over 5% too large in our tests."], "structure": {"cell": {"a": 4.55, "c": 8.469}, "sites": [["Nb", "1a", 0, 0, 0], ["Nb", "2d", "1/3", "2/3", 0.4307], ["V", "2c", 0, 0, 0.3388], ["V", "2d", "1/3", "2/3", 0.1027], ["Sn", "2d", "1/3", "2/3", 0.7727]], "relaxed_in": "r²SCAN", "starting_structure": "a calculated one from the Alexandria database"}, "values": {"anisotropy_constant_MJ_per_m3": -0.46, "anisotropy_energy_meV_per_magnetic_atom": -0.11, "easy_plane_at_right_angles_to": "c", "direction_is_clear_of_the_k_point_error": true, "orbital_moments_μB": {"spins along c": {"Nb2": -0.012, "V1": -0.026, "V2": -0.027}, "spins along a": {"Nb2": -0.013, "V1": -0.031, "V2": -0.031}}}, "ground_state": {"method": "r²SCAN", "program": "dft", "energy_above_hull_meV_per_atom": 29, "magnetic_order": "antiferromagnetic"}, "notes_on_the_results": {"notes": ["Spin–orbit coupling is added to the collinear state by second variation. In r²SCAN the spin moments within atomic spheres are Nb2 ±0.25, V1 ±1.70, V2 ±2.03 μB.", "The spins lie in the plane at right angles to c. Along c they cost 0.109 meV per magnetic atom more, so K = −0.46 MJ/m³, to within about 0.05 from the k-points and how they are summed.", "In meV per magnetic atom, the energy along a less that along c is made of −0.098 from spin–orbit coupling in second variation with smearing, −0.008 from removing the smearing and −0.003 from the dipolar fields between the atoms (without a sample's shape). Half the change in each element's spin–orbit energy is Nb −0.059, V −0.036, Sn −0.003. That splits what two elements cause together equally between them, and would add up to the first part if second order were exact.", "Orbital moments are means over a site's atoms, projected on orthogonalised (Löwdin) atomic orbitals, in second variation, and positive where parallel to the atom's spin.", "The dipolar part is summed over the spin density of the run without spin–orbit coupling. It leaves out each atom's field on itself, taking an atom to be all the points that lie nearest to it. With touching spheres as the atoms, it would be −0.002 meV per magnetic atom, in place of −0.003.", "In its projected form, r²SCAN sees the spin density only along the direction that is being tested, so a tilt of the spins away from that direction has no exchange field.", "The finest k-mesh has 2,560 points. The directions' energies are summed on it by tetrahedra, which have no smearing but converge more slowly with the k-mesh. The density, the spin and orbital moments and the elements' shares have a Gaussian smearing of 0.1 eV. The PAW data and the cutoff, of 429 eV, are the defaults of the DFT code."]}, "run_times": {"this_property": ["r²SCAN single point (9 atoms, 320 k-points, spin-polarised): 21 s on 4 vCPUs (Intel Xeon).", "NumPy and SciPy, dipolar sum over the spin density: 4 s on 4 vCPUs (Intel Xeon).", "r²SCAN single point with force-theorem magnetic anisotropy, continued from the converged state (9 atoms, 320 k-points, 2,560-point k-mesh for the non-self-consistent bands, spin-polarised): 3.0 min on 4 vCPUs (Intel Xeon).", "Together these used 13 vCPU-minutes."]}}